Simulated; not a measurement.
{"formula": "Ba6PdAu2", "space_group": "Pnnm", "property": "electric field gradients and quadrupole couplings", "method": {"name": "r²SCAN", "program": "dft", "known_error": "These runs use's own PAW data, which differ from the ground state's."}, "notes": ["The gradients are for atoms at rest. Vzz is the tensor's principal value of largest size. A coupling is the size of eQVzz/h, for the isotope's tabulated quadrupole moment Q (Stone, IAEA, INDC(NDS)-0833, 2021). A site's number counts its element's sites in the structure's order.", "Spin–orbit coupling is left out, which can move the gradients at and beside Au. In our tests it moved some heavy elements' by next to nothing, and Bi's in Bi₂Se₃ by over half."], "caution": "Some of these results are doubtful; see the notes after them.", "values": {"sites": {"Ba1": {"Vzz_1e21_V_per_m2": -0.59, "asymmetry": 0.32, "isotope": "137Ba", "quadrupole_coupling_size_MHz": 3.39, "highest_NQR_line_MHz": 1.72}, "Ba2": {"Vzz_1e21_V_per_m2": 6.42, "asymmetry": 0.84, "isotope": "137Ba", "quadrupole_coupling_size_MHz": 36.6, "highest_NQR_line_MHz": 20.4}, "Pd": {"Vzz_1e21_V_per_m2": null}, "Au": {"Vzz_1e21_V_per_m2": 4.78, "asymmetry": 0.7, "Vzz_axis": "at 52° to its shortest bond (to Ba)", "isotope": "197Au", "quadrupole_coupling_size_MHz": 63.2, "highest_NQR_line_MHz": 34.1}}}, "structure": {"cell": {"a": 7.665, "b": 8.145, "c": 13.852}, "sites": [["Ba", "4g", 0.2235, 0.3279, 0], ["Ba", "8h", 0.2374, 0.8356, 0.1623], ["Pd", "2a", 0, 0, 0], ["Au", "4f", 0, 0.5, 0.1761]], "relaxed_in": "r²SCAN", "starting_structure": "a calculated one from the Alexandria database"}, "ground_state": {"method": "r²SCAN", "program": "dft", "energy_above_hull_meV_per_atom": 0, "magnetic_order": "none", "kind_of_order_is_decided_in_this_method": false}, "notes_on_the_results": {"notes": ["In 10²¹ V/m², Vzz comes out as −0.23 (asymmetry 0.65) at Pd. That isn't given as a value, since it changes much with the k-points.", "By Löwdin's projections in the DFT code, Au's d orbitals hold 9.70 electrons, and dxy + dx²−y² − (dxz + dyz)/2 − dz² is 0.00, with z along the axis of Vzz. These counts move charge from anions to cations, so they compare only between sites with like neighbours, and to about 0.03 electron. A positive imbalance makes Vzz more positive, but uneven p orbitals, which aren't counted, often outweigh it.", "The gradient at Au is less sure than the known error says. Those of linear gold(I) were 11 to 38% too small, and those of square-planar gold(III) up to 1.9 mm/s off, most of all where the measured one is near zero.", "At Ba1 and Ba2, a coarser mesh of k-points may change the gradient by up to a quarter, or by 0.04 × 10²¹ V/m² where it is small.", "Where the asymmetry is near 1, Vzz's sign and axis say little."]}, "run_times": {"this_property": ["r²SCAN single point with electric field gradients (18 atoms, 224 k-points): 6.2 min on 4 vCPUs (Intel Xeon).", "r²SCAN single point with electric field gradients on a coarser k-mesh as a check (18 atoms, 108 k-points): 1.8 min on 4 vCPUs (Intel Xeon).", "r²SCAN single point (18 atoms, 108 k-points): 54 s on 16 vCPUs (Intel Xeon).", "Together these used 46 vCPU-minutes."]}}